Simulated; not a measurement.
{"material": "CuAu(101) on Al₂O₃(11−20) (corundum structure)", "family": "metal films on oxides and halides", "design": {"metal": "CuAu(101)", "substrate": "Al2O3(11-20)"}, "interface": "CuAu(101) on Al₂O₃(11−20) (corundum structure)", "metal_structure": "L1₀", "model": "A clean film on a clean face, at 0 K. It is strained to a common cell with at least six of its atoms to a layer, and never to a smaller one or a multiple of that, even where the two lattices match, so it usually meets the face at many different sites. The work of adhesion is the work to part them, or twice the metal's surface energy if that is less. The contact angle follows from it by the Young–Dupré equation.", "method": "r²SCAN+rVV10 with PAW at 450 eV, in the DFT code. The learned potential PET-MAD searched for the face's reconstruction and the film's placing, and DFT relaxed the lowest that it found, with the ceramic's lower half held and the film's outer layers rigid. There is no dipole correction. Each material's crystal and surface energy, and an insulator's band edges, were calculated once beforehand, and aren't among this design's timed runs.", "check_against_measurements": {"summary": "The work of adhesion was compared with published wetting, mostly read at second hand (Harding 1970, Ogino 1973, Li 1992, Gladkikh 2015, and others). Nearly all is of liquid drops, whose works were divided by 0.78, the median ratio of the liquids' measured tensions to the calculated surface energies. On 46 pairs, changes were 0.73 J/m² off, against 0.84 for predicting none, but changes of substrate alone were no better than predicting none, and Fe, Co and Ni on silica came out about 1 J/m² too low. So the least change is supported only for a change of metal. A single contact angle, fitted to all pairs, does better, at 0.60. Pairs that reacted in the laboratory were left out, though some are allowed here, such as Ti on MgO. The angle was not scored, and the height and the barrier are unchecked. Three pairs that were found later, on Y₂O₃ and BaTiO₃, were missed by 0.4 to 0.6 J/m², and leave those figures nearly as they are. Only 16 of the listed crystals were compared, so the rest are unchecked, as are films of Sb, Bi and compounds.", "properties": {"work of adhesion": {"bar": "missed, with an error in a change of 0.73 J/m² where at most 0.45 was allowed, and 73% of signs right where 80% were needed", "least_change_taken_as_resolved": "0.8 J/m²"}}, "failed": {"a work of adhesion's change between two substrates": "an error in a change of 0.68 J/m², against a bar of 0.45 and 0.60 for predicting no change"}}, "known_limit": "The work to part is the strained film's, while the metal's surface energy is the unstrained one. The contact angle, the cap on the work of adhesion and any interface energy therefore mix the two, and may be biased where the strain changes the film's area by over 5%, as it does in this cell. The size of that bias wasn't calculated.", "warnings": ["The film is perfectly ordered, and none of its elements is let gather at a face. Its contact angle is only formal."], "work_of_adhesion_J_per_m2": 1.33, "work_to_part_J_per_m2": 1.33, "work_to_part_before_sides_relax_J_per_m2": 1.57, "work_to_part_by_PET_MAD_J_per_m2": 0.8, "given_back_as_sides_relax_J_per_m2": {"film": 0.02, "ceramic": 0.22}, "contact_angle_degrees": 93, "metal_surface_energy_J_per_m2": 1.41, "ceramic_surface_energy_mean_of_both_faces_J_per_m2": 2.51, "first_layer_above_highest_ceramic_atom_angstrom": 1.95, "first_layer_to_nearest_ceramic_atom": {"Au–O": {"least_angstrom": 3.2, "mean_angstrom": 3.22, "film_atoms": 3, "film_atoms_near_the_least": 3, "near_means_within_angstrom": 0.35}, "Au–Al": {"least_angstrom": 2.82, "mean_angstrom": 2.94, "film_atoms": 3, "film_atoms_near_the_least": 2, "near_means_within_angstrom": 0.35}, "Cu–O": {"least_angstrom": 1.95, "mean_angstrom": 2.03, "film_atoms": 3, "film_atoms_near_the_least": 3, "near_means_within_angstrom": 0.35}, "Cu–Al": {"least_angstrom": 3.18, "mean_angstrom": 3.19, "film_atoms": 3, "film_atoms_near_the_least": 3, "near_means_within_angstrom": 0.35}}, "in_the_top_angstrom_of_a_cell_of_the_bare_face": "3 O and 4 Al", "area_angstrom2": 35.6, "film_principal_strains": [-0.0357, -0.0469], "angle_as_laid_between_film_shortest_in_plane_bond_and_face_shortest_repeat_degrees": 0.0, "k_mesh": [5, 4, 1], "electron_barrier_with_HSE06_edges_eV": 3.51, "ceramic_HSE06_gap_on_its_mesh_eV": 8.16, "barrier_range_over_the_middle_atoms_eV": 0.3, "barrier_definition": "The bulk's HSE06 conduction edge, lined up on the electrostatic potential at the slab's middle atoms, less the slab's r²SCAN+rVV10 Fermi level. The range is the span of those atoms' line-ups. That span is between single sites of a thin, relaxed slab, and isn't the mean's error. In 173 test designs the innermost atoms alone moved the mean by at most about 0.25 eV.", "bulk_HSE06_and_r2SCAN_edges_seconds_on_16_CPUs": 27, "crystals": ["CuAu is indexed in P4/mmm, with a = 2.845 Å, c = 3.533 Å, as DFT relaxed it. It started from the Crystallography Open Database's entry 9004223, which PET-MAD relaxed first."], "structure_relaxed_by_PET_MAD": {"cell_angstrom": [[0.521, 5.094, 0.0], [-6.986, 0.0, 0.0], [0.0, 0.0, 28.741]], "elements": ["O", "O", "O", "Al", "Al", "Al", "Al", "O", "O", "O", "O", "O", "O", "Al", "Al", "Al", "Al", "O", "O", "O", "O", "O", "O", "Al", "Al", "Al", "Al", "O", "O", "O", "O", "O", "O", "Al", "Al", "Al", "Al", "O", "O", "O", "Cu", "Cu", "Cu", "Au", "Au", "Au", "Cu", "Cu", "Cu", "Au", "Au", "Au", "Cu", "Cu", "Cu", "Au", "Au", "Au", "Cu", "Cu", "Cu", "Au", "Au", "Au"], "positions_angstrom": [[-1.228, 5.091, 5.5], [-4.003, 1.808, 5.752], [-5.955, 3.285, 5.753], [-2.392, 1.327, 6.387], [-0.582, 3.762, 6.388], [-4.218, 3.486, 6.476], [-5.741, 1.606, 6.475], [-0.517, 1.777, 7.044], [-2.457, 3.316, 7.046], [-4.719, 5.094, 7.277], [-4.98, 2.546, 7.971], [-0.229, 4.333, 8.097], [-2.744, 0.761, 8.097], [-5.553, 4.073, 8.82], [-4.406, 1.021, 8.821], [-0.939, 1.064, 8.76], [-2.034, 4.03, 8.76], [-6.23, 0.78, 9.521], [-3.728, 4.314, 9.521], [-1.486, 2.547, 9.713], [-1.747, 0.0, 10.283], [-3.998, 1.758, 10.491], [-5.962, 3.336, 10.491], [-2.308, 1.494, 11.188], [-0.668, 3.598, 11.187], [-4.166, 3.594, 11.181], [-5.794, 1.5, 11.179], [-0.491, 1.78, 11.88], [-2.481, 3.312, 11.88], [-4.719, 5.094, 12.097], [-4.978, 2.548, 12.734], [-0.26, 4.328, 12.927], [-2.714, 0.766, 12.926], [-5.502, 4.083, 13.624], [-4.455, 1.016, 13.63], [-0.894, 1.132, 13.526], [-2.08, 3.961, 13.528], [-6.263, 0.74, 14.259], [-3.697, 4.355, 14.259], [-1.488, 2.545, 14.403], [-5.783, 5.942, 16.374], [-7.937, 7.638, 16.381], [-10.62, 4.257, 16.371], [-6.039, 3.39, 16.302], [-8.202, 5.09, 16.454], [-10.36, 6.803, 16.307], [-4.508, 7.563, 18.68], [-7.17, 4.156, 18.716], [-9.355, 5.882, 18.714], [-6.921, 6.712, 18.694], [-9.6, 3.321, 18.687], [-4.77, 5.013, 18.705], [-5.971, 5.707, 21.025], [-8.126, 7.405, 21.025], [-10.801, 4.009, 21.025], [-5.71, 8.254, 21.025], [-8.386, 4.858, 21.025], [-10.541, 6.556, 21.025], [-4.918, 7.044, 23.241], [-7.594, 3.648, 23.241], [-9.749, 5.346, 23.241], [-7.333, 6.194, 23.241], [-9.488, 7.892, 23.241], [-5.178, 4.496, 23.241]]}, "structure_relaxed_by_DFT": {"cell_angstrom": [[0.521, 5.094, 0.0], [-6.986, 0.0, 0.0], [0.0, 0.0, 28.741]], "elements": ["O", "O", "O", "Al", "Al", "Al", "Al", "O", "O", "O", "O", "O", "O", "Al", "Al", "Al", "Al", "O", "O", "O", "O", "O", "O", "Al", "Al", "Al", "Al", "O", "O", "O", "O", "O", "O", "Al", "Al", "Al", "Al", "O", "O", "O", "Cu", "Cu", "Cu", "Au", "Au", "Au", "Cu", "Cu", "Cu", "Au", "Au", "Au", "Cu", "Cu", "Cu", "Au", "Au", "Au", "Cu", "Cu", "Cu", "Au", "Au", "Au"], "positions_angstrom": [[-1.228, 5.091, 5.5], [-4.003, 1.808, 5.752], [-5.955, 3.285, 5.753], [-2.392, 1.327, 6.387], [-0.582, 3.762, 6.388], [-4.218, 3.486, 6.476], [-5.741, 1.606, 6.475], [-0.517, 1.777, 7.044], [-2.457, 3.316, 7.046], [-4.719, 5.094, 7.277], [-4.98, 2.546, 7.971], [-0.229, 4.333, 8.097], [-2.744, 0.761, 8.097], [-5.553, 4.073, 8.82], [-4.406, 1.021, 8.821], [-0.939, 1.064, 8.76], [-2.034, 4.03, 8.76], [-6.23, 0.78, 9.521], [-3.728, 4.314, 9.521], [-1.486, 2.547, 9.713], [-1.747, -0.001, 10.272], [-3.993, 1.76, 10.477], [-5.966, 3.332, 10.477], [-2.305, 1.493, 11.193], [-0.669, 3.599, 11.192], [-4.166, 3.59, 11.179], [-5.794, 1.502, 11.181], [-0.493, 1.779, 11.869], [-2.482, 3.312, 11.869], [-4.72, 5.092, 12.066], [-4.981, 2.545, 12.705], [-0.259, 4.327, 12.905], [-2.716, 0.763, 12.906], [-5.501, 4.08, 13.606], [-4.459, 1.012, 13.613], [-0.895, 1.122, 13.524], [-2.081, 3.969, 13.524], [-6.253, 0.739, 14.219], [-3.71, 4.35, 14.218], [-1.488, 2.545, 14.362], [-5.79, 5.952, 16.291], [-7.942, 7.652, 16.308], [-10.616, 4.26, 16.291], [-6.038, 3.402, 16.296], [-8.204, 5.104, 16.382], [-10.368, 6.809, 16.285], [-4.456, 7.628, 18.67], [-7.123, 4.222, 18.678], [-9.302, 5.948, 18.678], [-6.879, 6.772, 18.616], [-9.554, 3.387, 18.612], [-4.725, 5.076, 18.628], [-5.979, 5.686, 20.954], [-8.134, 7.384, 20.954], [-10.81, 3.988, 20.954], [-5.719, 8.234, 20.954], [-8.394, 4.838, 20.954], [-10.55, 6.536, 20.954], [-4.926, 7.023, 23.17], [-7.602, 3.627, 23.17], [-9.757, 5.325, 23.17], [-7.342, 6.174, 23.17], [-9.497, 7.872, 23.17], [-5.187, 4.476, 23.17]]}, "run_times": ["search of a film's placings with PET-MAD (64 atoms): 76 s on 16 vCPUs (AMD EPYC).", "r²SCAN+rVV10 relaxation of a slab, 5 runs (24 to 64 atoms): 50 to 147 s each on 16 vCPUs (AMD EPYC).", "r²SCAN+rVV10 levels of a slab (64 atoms): 38 s on 16 vCPUs (AMD EPYC)."]}